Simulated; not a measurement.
{"formula": "LaSb5O12", "space_group": "R-3m", "property": "orbital make-up of the electronic states", "method": {"name": "r²SCAN, with Löwdin's projections of the states", "program": "our DFT code", "known_error": "In our tests on 61 crystals, our DFT code and VASP agreed within 0.05 eV on a centre and 1 point on a share nine times in ten, but another choice of orbitals often changes a share by 10 to 60% of itself, and typically moves a centre by 0.1 eV, or by 0.3 for an early metal's d and 0.7 for a metal's p."}, "notes": ["Our DFT code projects the states on free atoms' orbitals, made orthogonal by Löwdin's method, and our own script averages over energy, so counts and shares are approximate.", "A shell's centre is the mean energy of the middle 80% of its filled states, over all its element's atoms, and its marks are the means around their 10% and 90% points. Its count includes its share of the bonds, so a formally empty shell has one too.", "What a shell has below the lowest energy that is counted, as in the 2s bands of N, O and F, is left out, so its count can be short.", "Energies are from the valence-band top, and states are counted down to −12 eV, or −17 for Sb 5s. A shell may have gaps between its marks, so its centre is a mean and needn't be a level. Weight in a distant band can pull a mark far out, and the centre too.", "The shares of the highest filled and the lowest empty state are means over any states that are degenerate with them. Those within 0.3 eV can differ, since a flatter band nearby can outweigh that state.", "The rest of the states lies in shells that aren't named, such as most elements' outer s, or in no orbital, as between the atoms. Most metals' empty p shells aren't projected on, so their neighbours' counts and shares take in part of that weight.", "The d shell of La is wide enough to take in part of the neighbours' states, so its weight in the filled states can be too high.", "The f shell of La is empty in the free atom, so its count is mixed in from other states, and its weight in the filled states depends much on the projection.", "These states are calculated without spin–orbit coupling, which would split Sb 5p.", "The remaining notes are on the crystal's structure and ground state.", "The gap in r²SCAN is typically 20 to 30% too narrow, by our tests."], "values": {"filled_shells": {"La 5d": {"electrons_per_atom": 1.0, "centre_eV": -2.49, "lower_mark_eV": -4.8, "upper_mark_eV": -1.2}, "La 4f": {"electrons_per_atom": 0.2, "centre_eV": -1.6, "lower_mark_eV": -4.4, "upper_mark_eV": -0.6}, "Sb 5s": {"electrons_per_atom": 1.0, "centre_eV": -6.39, "lower_mark_eV": -9.1, "upper_mark_eV": -0.5}, "Sb 5p": {"electrons_per_atom": 1.2, "centre_eV": -3.76, "lower_mark_eV": -6.5, "upper_mark_eV": -0.8}, "O 2p": {"electrons_per_atom": 5.0, "centre_eV": -2.29, "lower_mark_eV": -6.0, "upper_mark_eV": -0.6}}, "shares_within_0.3_eV_of_the_valence_band_top_percent": {"O 2p": 67, "Sb 5s": 17, "Sb 5p": 14, "the rest": 2}, "shares_within_0.3_eV_of_the_conduction_band_bottom_percent": {"Sb 5s": 32, "O 2p": 25, "Sb 5p": 25, "La 4f": 1, "the rest": 17}, "shares_of_the_highest_filled_state_percent": {"O 2p": 69, "Sb 5s": 17, "Sb 5p": 12, "the rest": 2}, "shares_of_the_lowest_empty_state_percent": {"Sb 5p": 33, "Sb 5s": 27, "O 2p": 19, "the rest": 20}}, "structure": {"cell": {"a": 7.307, "c": 16.551}, "sites": [["La", "3a", 0, 0, 0], ["Sb", "6c", 0, 0, 0.3476], ["Sb", "9d", 0.5, 0, 0.5], ["O", "18h", 0.1247, 0.8753, 0.1338], ["O", "18h", 0.1317, 0.8683, 0.7167]], "relaxed_in": "r²SCAN", "starting_structure": "a measured one from the Crystallography Open Database"}, "ground_state": {"method": "r²SCAN", "program": "our DFT code", "energy_above_hull_meV_per_atom": 0, "magnetic_order": "none"}, "run_times": {"this_property": ["Our DFT code, r²SCAN single point with density of states (18 atoms, 5×5×5 k-mesh, 10×10×10 k-mesh for the density of states): 16 s on 16 vCPUs (AMD EPYC)."]}}